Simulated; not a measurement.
{"material": "amorphous ZrSiO₄", "defect": "Ge in place of Si", "method": "These results are calculated by density functional theory, in the hybrid HSE06 unless a key names another functional. The film is modelled by 6 periodic cells, with no surface, which were chosen from 8 for a low energy, a wide gap and few dangling bonds. First the learned potential PET-MAD-S 1.6 quenched them from the melt at about 70 K/ps, with springs to keep hot anions from pairing. r²SCAN then aged each by keeping whichever of over 100 local disturbances lowered it, and r²SCAN+rVV10 relaxed it to zero stress. Plain r²SCAN then relaxed its atoms once more. Each site is a random Si atom of a cell. The film only relaxes about the defect, and isn't melted or annealed with it, so an impurity that was there during growth may be bonded otherwise. Our plane-wave PAW DFT code relaxed each charge at fixed volume and spin, first in r²SCAN (500 eV) from distorted starts and from the neighbouring charges' structures, and then in HSE06 (450 eV) from the best of those, at Γ. Spin–orbit coupling and zero-point motion are left out. Charged cells have Kumagai and Oba's correction, and vertical levels that of Gake et al., both in our own code, with the film's dielectric constants from perturbation theory in r²SCAN, at Γ in one to three of its cells.", "known_error": "In our tests, mostly on vacancies, H and main-group guests in oxides and nitrides, a site's thermodynamic level in HSE06 moved by 0.05 eV in VASP at the same structures (root mean square), by 0.2 in a cell four times as large, and by 0.2 with 60% more starts, which moved a mean of six sites by 0.1. Most hardly moved, and a few by 1 eV or more. Those starts moved HSE06's vertical levels by 0.4 eV, and formation energies in both HSE06 and r²SCAN by 0.2, apart from two sites in Si₃N₄. Where we compared them, HSE06's gaps of such cells lay from about 1.5 eV under measured ones (SiO₂ and AlN) to about 1 over (Nb₂O₅), so whether a level near an edge is in a real film's gap isn't settled.", "check_against_measurements": "In HSE06, eleven vertical levels in amorphous oxides were 0.9 eV from measured absorption, photoemission and detrapping energies (root mean square), which misses our bar of 0.6, though an absorption also has the attraction that these leave out. The error in a change was 1.2 eV, against 2.1 for predicting none. HSE06's thermodynamic levels in two silicate glasses failed against redox potentials in melts: under 80% of pairs were in order, and changes were worse than predicting none. A melt compensates each charge and these cells don't, and the errors follow the defect's charge, by about 1 eV for each unit.", "definitions": "A level is the Fermi level at which two relaxed charges are equal in energy, whatever barrier lies between them. A vertical level keeps the atoms of its first charge, and has no attraction between electron and hole. Each method's edges are its own highest filled and lowest empty levels of the same cell with nothing added. They can be tail states, and they and the film's own traps can lie on the miscoordinated atoms that a fast quench leaves. U is the level at which a charge gains an electron less that at which it loses one. It is given only at sites where every carrier is on or beside the defect, and the spin on the Ge changes in both steps with no bond between anions made or broken, so its mean needn't be the difference of the mean levels. A carrier counts as spread if under about half of it lies in a sphere of 15 atoms' volume. So small a cell can't hold a shallow, hydrogen-like state. A state with no unpaired electron is spin-restricted. Each method has its own state of each charge, which is the lowest that it found, except that one with a spread carrier has to be 0.7 eV lower to count, and one with a carrier trapped elsewhere 0.5 eV. Charges that weren't tried can be lower, as the film itself can trap further carriers. A bond is any contact within 0.45 Å of the covalent radii's sum that no third atom bridges at over 80°. Formation energies have the Fermi level at the method's own valence edge, and exchange atoms with Ge and Si. They leave out what the glass itself gained, where undoing the defect shows a gain. If the Ge held all the change, its formal valence would be the charge plus 4. An atom's spin or share is that in its Voronoi cell.", "charges_tried": ["+1", "0", "−1", "−2"], "site": "2 of 6", "place_angstrom": [8.7, 5.94, 4.43], "bonds_of_the_Si_that_was_there_in_r2scan": "O at 1.60, O at 1.64, O at 1.64, O at 1.67 Å", "the_host_cells_atoms_by_number_of_bonds_in_r2scan": {"O": {"2": 32, "3": 39, "4": 1}, "Si": {"4": 18}, "Zr": {"5": 3, "6": 7, "7": 8}}, "structure_before_relaxing_made_from_the_r2scan_host": {"lattice_angstrom": [[11.028, 0.114, 0.381], [0.112, 11.26, 0.017], [0.367, 0.01, 11.612]], "positions_angstrom": {"O1": [5.9, 6.84, 2.68], "O2": [11.51, 11.15, 10.94], "O3": [-0.08, 6.08, 7.48], "O4": [7.45, 10.49, 5.19], "O5": [1.99, 9.55, 8.91], "O6": [4.42, 2.88, 4.65], "O7": [8.17, 1.47, 6.29], "O8": [6.18, 8.03, 11.2], "O9": [11.1, 9.07, 1.96], "O10": [3.85, 5.33, 5.72], "O11": [1.14, 10.84, 6.61], "O12": [5.14, 4.31, 2.47], "O13": [6.89, -0.25, 10.3], "O14": [5.23, 5.64, 10.82], "O15": [6.33, 10.91, 7.71], "O16": [4.76, 4.67, 8.41], "O17": [9.39, 10.22, 3.48], "O18": [1.28, 6.15, 5.4], "O19": [2.7, 10.31, 11.41], "O20": [9.18, 3.65, 7.45], "O21": [5.06, 1.32, 9.52], "O22": [7.92, 8.37, 1.56], "O23": [2.5, 5.04, 3.43], "O24": [4.96, 10.0, 1.11], "O25": [2.21, 4.19, 0.99], "O26": [0.69, 2.37, -0.25], "O27": [0.73, 9.95, 4.07], "O28": [0.64, 6.53, 1.48], "O29": [8.57, 1.56, 2.5], "O30": [10.12, 5.06, 4.32], "O31": [0.73, 7.97, 10.87], "O32": [3.21, 3.15, 10.12], "O33": [4.71, 0.4, 5.49], "O34": [3.58, 7.67, 10.35], "O35": [8.69, 6.06, 6.06], "O36": [5.48, 9.4, 3.85], "O37": [2.67, 9.38, 2.21], "O38": [9.8, 10.63, 6.08], "O39": [6.49, 1.42, 3.72], "O40": [2.38, 7.22, 7.5], "O41": [5.49, 8.11, 7.44], "O42": [6.31, 1.74, 0.93], "O43": [1.35, 2.84, 3.07], "O44": [0.28, 8.41, 6.22], "O45": [6.96, 8.01, 5.37], "O46": [8.93, 7.3, 3.62], "O47": [3.3, 7.43, 4.28], "O48": [8.22, 8.9, 7.86], "O49": [6.65, 3.68, 10.05], "O50": [3.56, 2.24, 7.54], "O51": [9.72, -0.35, 8.96], "O52": [9.34, 9.4, 11.16], "O53": [7.37, 5.11, 3.98], "O54": [0.77, 3.35, 5.64], "O55": [2.47, 0.75, 9.19], "O56": [6.58, 3.38, 6.86], "O57": [9.16, 0.73, 11.39], "O58": [6.99, 6.0, 8.78], "O59": [2.14, 1.23, 4.93], "O60": [10.07, 3.92, 1.77], "O61": [9.07, 3.21, 11.47], "O62": [11.26, 11.65, 2.22], "O63": [9.76, 5.94, 11.79], "O64": [7.19, 10.71, 2.08], "O65": [4.05, 1.13, 2.92], "O66": [3.71, 9.79, 6.68], "O67": [3.67, 7.16, 1.07], "O68": [7.88, 1.68, 8.68], "O69": [7.44, 4.88, 1.45], "O70": [4.62, 10.0, 9.46], "O71": [3.1, 1.89, 0.81], "O72": [10.48, 1.61, 4.68], "Si73": [2.78, 5.98, 4.74], "Si74": [9.98, 10.76, 10.54], "Si75": [4.84, 7.13, 11.24], "Si76": [7.92, 2.66, 7.37], "Si77": [7.03, 1.06, 2.18], "Si78": [4.93, 1.39, 4.27], "Si79": [2.52, 2.94, 11.58], "Si80": [6.42, 5.31, 2.64], "Si81": [0.9, 2.18, 4.51], "Si82": [8.86, 4.54, 0.78], "Si83": [5.93, 5.01, 9.49], "Si84": [1.97, 10.68, 10.0], "Si85": [0.98, 7.07, 6.77], "Si86": [5.77, 11.04, 9.24], "Si87": [3.6, 1.94, 9.15], "Si88": [0.27, 9.91, 5.64], "Si89": [10.96, 10.26, 3.03], "Zr90": [4.66, 3.81, 6.65], "Zr91": [7.49, 2.06, 10.69], "Zr92": [2.79, 0.36, 6.58], "Zr93": [4.33, 8.17, 2.81], "Zr94": [1.81, 8.16, 0.52], "Zr95": [3.41, 11.06, 1.43], "Zr96": [10.44, 4.83, 6.52], "Zr97": [10.13, 1.74, 1.04], "Zr98": [8.72, 0.71, 4.54], "Zr99": [6.85, 9.54, 0.31], "Zr100": [3.47, 3.27, 2.59], "Zr101": [7.64, 8.94, 3.62], "Zr102": [0.59, 4.82, 2.38], "Zr103": [3.64, 8.48, 8.39], "Zr104": [9.83, 7.77, 0.8], "Zr105": [5.68, 9.64, 5.95], "Zr106": [8.45, 10.87, 7.6], "Zr107": [7.38, 7.28, 7.28], "Ge108": [8.7, 5.94, 4.43]}}, "gap_in_hse06_ev": 5.5, "gap_in_r2scan_ev": 4.24, "levels": [{"charges": "+1/0", "above_valence_edge_in_hse06_ev": 0.52, "below_conduction_edge_in_hse06_ev": 4.98, "above_valence_edge_in_r2scan_ev": -0.19, "notes_on_hse06": ["Here the spin changes on the atoms beside the Ge, and hardly on the Ge itself."]}, {"charges": "0/−1", "above_valence_edge_in_hse06_ev": 5.06, "below_conduction_edge_in_hse06_ev": 0.43, "above_valence_edge_in_r2scan_ev": 4.04}, {"charges": "−1/−2", "above_valence_edge_in_hse06_ev": 3.25, "below_conduction_edge_in_hse06_ev": 2.25, "above_valence_edge_in_r2scan_ev": 2.53}, {"charges": "0/−2", "above_valence_edge_in_hse06_ev": 4.16, "below_conduction_edge_in_hse06_ev": 1.34, "above_valence_edge_in_r2scan_ev": 3.29}], "vertical_levels": [{"from_charge": "+1", "to_charge": "0", "above_valence_edge_in_hse06_ev": 2.44, "below_conduction_edge_in_hse06_ev": 3.06}, {"from_charge": "−1", "to_charge": "0", "above_valence_edge_in_hse06_ev": 1.39, "below_conduction_edge_in_hse06_ev": 4.11}, {"from_charge": "−1", "to_charge": "−2", "above_valence_edge_in_hse06_ev": 4.77, "below_conduction_edge_in_hse06_ev": 0.72}, {"from_charge": "−2", "to_charge": "−1", "above_valence_edge_in_hse06_ev": 1.46, "below_conduction_edge_in_hse06_ev": 4.04}], "u_by_charge_in_hse06_ev": {"−1": -1.81}, "states_in_hse06": [{"charge": "+1", "unpaired_electrons": 1, "carriers": "on or beside the defect", "lowest_of_the_charges_tried_at_fermi_levels": "below 0.52 eV", "formation_energy_in_r2scan_ev": 3.8, "correction_included_in_hse06_ev": 0.15, "bonds_of_the_added_Ge": "O at 1.75, O at 1.81, O at 1.85, O at 1.85, O at 1.94 Å", "atoms_with_most_spin": [{"atom": "O46", "spin": 0.68, "from_the_added_atom_angstrom": 1.9, "bonds": "Ge at 1.94, Zr at 2.33, Zr at 2.38 Å"}, {"atom": "O22", "spin": 0.27, "from_the_added_atom_angstrom": 3.7, "bonds": "Zr at 2.07, Zr at 2.10, Zr at 2.21 Å"}], "other_minima": [{"uncorrected_energy_over_this_in_hse06_ev": -0.37, "unpaired_electrons": 1, "carriers": "some trapped elsewhere in the film"}, {"uncorrected_energy_over_this_in_hse06_ev": -0.08, "unpaired_electrons": 1, "carriers": "some trapped elsewhere in the film"}], "unpaired_electrons_tried_in_either_method": [1], "starts": {"HSE06": 4, "r²SCAN": 9}, "largest_force_ev_per_angstrom": 0.035, "relaxed_positions_of_atoms_that_moved_over_0.15_angstrom": {"O1": [5.77, 6.75, 2.57], "O12": [5.07, 4.2, 2.36], "O30": [10.1, 5.32, 4.37], "O35": [8.54, 5.8, 6.27], "O36": [5.61, 9.21, 3.97], "O41": [5.54, 8.1, 7.1], "O45": [7.61, 7.66, 5.06], "O46": [9.04, 7.22, 3.02], "O53": [7.16, 5.03, 3.96], "O66": [3.73, 9.91, 6.77], "Si80": [6.31, 5.23, 2.56], "Zr105": [5.62, 9.8, 5.95], "Ge108": [8.44, 6.11, 4.49]}}, {"charge": "0", "unpaired_electrons": 0, "lowest_of_the_charges_tried_at_fermi_levels": "above 0.52 eV and below 4.16 eV", "formation_energy_in_r2scan_ev": 3.61, "bonds_of_the_added_Ge": "O at 1.72, O at 1.75, O at 1.75, O at 1.80 Å", "other_minima": [{"uncorrected_energy_over_this_in_hse06_ev": 0.12, "unpaired_electrons": 0}], "unpaired_electrons_tried_in_either_method": [0], "starts": {"HSE06": 2, "r²SCAN": 11}, "largest_force_ev_per_angstrom": 0.009, "relaxed_positions_of_atoms_that_moved_over_0.15_angstrom": {"O46": [8.98, 7.37, 3.48], "O53": [7.22, 5.05, 4.03]}}, {"charge": "−1", "unpaired_electrons": 1, "carriers": "on or beside the defect", "formation_energy_in_r2scan_ev": 7.65, "correction_included_in_hse06_ev": 0.06, "bonds_of_the_added_Ge": "O at 1.77, O at 1.79, O at 1.83 Å", "atoms_with_most_spin": [{"atom": "Ge108", "spin": 0.49}, {"atom": "O46", "spin": 0.15, "from_the_added_atom_angstrom": 1.8, "bonds": "Ge at 1.77, Zr at 2.14, Zr at 2.42 Å"}], "unpaired_electrons_tried_in_either_method": [1], "starts": {"HSE06": 2, "r²SCAN": 13}, "largest_force_ev_per_angstrom": 0.034, "relaxed_positions_of_atoms_that_moved_over_0.15_angstrom": {"O1": [5.77, 6.57, 2.86], "O4": [7.37, 10.57, 5.09], "O6": [4.26, 2.79, 4.58], "O7": [8.32, 1.41, 6.41], "O10": [3.47, 5.14, 5.85], "O12": [4.97, 4.11, 2.33], "O14": [5.21, 5.66, 10.63], "O16": [4.92, 4.78, 8.14], "O18": [1.14, 6.22, 5.38], "O22": [7.74, 8.36, 1.62], "O24": [5.0, 10.32, 0.81], "O26": [0.58, 2.43, -0.35], "O31": [0.57, 7.84, 11.02], "O35": [8.82, 6.2, 6.14], "O37": [2.81, 9.27, 2.14], "O45": [7.1, 8.07, 5.31], "O46": [9.23, 7.62, 3.48], "O51": [9.75, -0.48, 9.06], "O52": [9.34, 9.51, 11.4], "O53": [6.11, 4.72, 4.72], "O56": [6.63, 3.16, 7.02], "O60": [10.08, 3.79, 1.93], "O61": [8.83, 3.32, 11.77], "O63": [9.48, 5.94, 12.41], "O68": [8.08, 1.67, 8.8], "O69": [7.52, 4.55, 2.4], "O71": [2.94, 1.83, 0.76], "Si73": [2.63, 5.91, 4.78], "Si76": [8.04, 2.62, 7.47], "Si80": [6.09, 5.01, 3.13], "Si82": [8.7, 4.47, 1.28], "Si83": [5.97, 5.04, 9.33], "Zr90": [4.95, 3.93, 6.29], "Zr93": [4.29, 7.93, 2.88], "Zr100": [3.32, 3.14, 2.53], "Zr104": [9.76, 7.8, 1.13], "Ge108": [8.74, 6.15, 4.34]}}, {"charge": "−2", "unpaired_electrons": 0, "carriers": "on or beside the defect", "lowest_of_the_charges_tried_at_fermi_levels": "above 4.16 eV", "formation_energy_in_r2scan_ev": 10.18, "correction_included_in_hse06_ev": 0.42, "bonds_of_the_added_Ge": "O at 1.86, O at 1.88, O at 1.91, Zr at 2.98 Å", "other_minima": [{"uncorrected_energy_over_this_in_hse06_ev": 0.1, "unpaired_electrons": 0}], "unpaired_electrons_tried_in_either_method": [0, 2], "starts": {"HSE06": 2, "r²SCAN": 31}, "largest_force_ev_per_angstrom": 0.022, "relaxed_positions_of_atoms_that_moved_over_0.15_angstrom": {"O1": [5.86, 6.74, 2.78], "O8": [6.39, 8.13, 11.04], "O10": [3.86, 5.3, 5.92], "O14": [5.42, 5.69, 10.85], "O16": [4.8, 4.56, 8.51], "O23": [2.6, 4.95, 3.61], "O24": [5.09, 10.31, 0.8], "O28": [1.64, 6.73, 1.99], "O30": [10.23, 5.2, 4.41], "O31": [0.88, 7.5, 11.03], "O34": [3.78, 7.62, 10.23], "O37": [2.88, 9.43, 2.26], "O43": [1.23, 2.94, 3.08], "O46": [10.11, 6.44, 2.17], "O47": [3.33, 7.37, 4.5], "O63": [9.56, 5.85, 11.39], "O67": [3.97, 7.41, 0.97], "Si73": [2.8, 5.91, 4.89], "Si75": [5.05, 7.22, 11.14], "Zr93": [4.25, 7.99, 2.92], "Zr94": [1.9, 8.09, 0.63], "Zr102": [0.53, 5.11, 2.37], "Zr104": [9.76, 7.58, 0.63], "Ge108": [8.65, 6.27, 4.27]}}]}